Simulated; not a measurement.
{"material": "In₀.₀₆₂₅Al₀.₅Ga₀.₄₃₇₅N/GaN on GaN(0001)", "family": "junctions of wurtzite nitrides and oxides", "design": {"substrate": "GaN", "face": "0001", "first": "In0.0625Al0.5Ga0.4375N", "second": "GaN"}, "junction": "In₀.₀₆₂₅Al₀.₅Ga₀.₄₃₇₅N/GaN on GaN(0001)", "substrate": "GaN", "face": "0001", "method": "VASP. Each layer is strained to the substrate's lattice and relaxed in r²SCAN+rVV10. Its band edges are HSE06's, plus the shift that spin–orbit coupling gives the valence edge in r²SCAN. A superlattice of the two, relaxed in r²SCAN, lines them up. An alloy's conduction edge is the centre of its lowest unfolded valley.", "check_against_measurements": {"summary": "Against ten measured wurtzite junctions, all with GaN or ZnO as one side, changes in the barrier for holes were worse than predicting none. That comes from ScAlN on GaN, which missed a second-hand value (Jin et al., 2020, as quoted by Lonergan et al., 2026) by 0.79 eV. Our DFT code gives the same barrier within 0.01, and the cause is unchecked. Scandium was left out of these rules after that was seen. The other nine missed by 0.07 on average, where their measured barriers average only 0.11 and none is over 0.25, so they miss the bar too. Of four barriers for electrons, two came out at about half the measured value, and one at over twice it. Larger barriers are unchecked, and the gaps weren't scored.", "properties": {"barrier for electrons": {"bar": "missed, with only four measured junctions against the six needed, which were 0.18 eV off on barriers that average 0.33", "least_change_taken_as_resolved": "0.35 eV"}, "barrier for holes": {"bar": "missed, with an error in a change of 0.25 eV, or 0.09 without one junction with scandium, where predicting no change has 0.17 and the bar is half of that", "least_change_taken_as_resolved": "0.35 eV"}}, "failed": {"barrier for holes, counting one junction with scandium, which was then left out of the family": "an error in a change of 0.25 eV, against a bar of 0.09 and 0.17 for predicting no change"}}, "limits": "The atoms are at rest and the interfaces abrupt. Each layer is taken as coherent and uniform, whether or not it could be grown so. This method's gaps are mostly too small, by up to about 0.3 eV in cubic III–V compounds, 0.5 in cubic II–VI ones and 0.9 in ZnO, so it can close a narrow gap that is really open. On this polar face the layers' polarisation gives them fields. The barriers are the steps at the interfaces, without those. An alloy's small cell can split its top valence bands without any strain, which lifts its valence edge. The small cell also mixes the valleys, so the conduction edge can lie 0.3 eV above the cell's lowest level, and is then uncertain by about 0.1. The line-up is the mean over two cuts of the alloy's cell, of which the first is shown.", "definition": "A barrier is the step in energy that a carrier meets in passing from the first layer into the second, as the mean of the superlattice's two interfaces. For electrons it is the second layer's conduction edge less the first's, and for holes the first layer's valence edge less the second's.", "barriers_eV": {"HSE06": {"electrons": -0.359, "holes": -0.215}, "HSE06 with spin–orbit coupling": {"electrons": -0.359, "holes": -0.217}}, "alignment_as_calculated": "of type I, with both carriers in the second layer, though its smaller barrier is near enough to zero for the method's error to change the type", "fields_along_0001_in_the_superlattices_layers_MV_per_cm": [2.2, -1.2], "first_layer": {"material": "In0.0625Al0.5Ga0.4375N", "cell": "one special quasirandom structure of 32 atoms", "unstrained_a_by_Vegards_law_A": 3.164, "mean_strain_in_plane_percent": 0.57, "strain_along_growth_axis_percent": -0.08, "mean_tensile_stress_in_plane_GPa": 2.8, "mean_bond_lengths_A": {"Al–N": 1.904, "Ga–N": 1.957, "In–N": 2.096}, "band_gap_eV": {"HSE06": 3.799, "HSE06 with spin–orbit coupling": 3.799}, "HSE06_valleys_above_conduction_edge_eV": {"Γ": [0.0], "U": [1.75, 1.73, 1.75], "K": [2.34], "M": [2.5, 2.5, 2.56]}, "r2SCAN_splitting_of_top_two_valence_bands_by_strain_and_the_cells_low_symmetry_eV": 0.095, "structure_before_relaxing": {"cell_A": [[6.364, 0.0, 0.0], [-3.182, 5.511, 0.0], [0.0, 0.0, 10.183]], "symbols": ["Al", "N", "In", "N", "Al", "N", "Ga", "N", "Al", "N", "Ga", "N", "Ga", "N", "Al", "N", "Ga", "N", "Al", "N", "Ga", "N", "Al", "N", "Al", "N", "Ga", "N", "Ga", "N", "Al", "N"], "positions_A": [[0.0, 1.837, 1.273], [0.0, 1.837, 3.182], [1.591, 0.919, 3.819], [1.591, 0.919, 0.636], [0.0, 1.837, 6.365], [0.0, 1.837, 8.274], [1.591, 0.919, 8.91], [1.591, 0.919, 5.728], [-1.591, 4.593, 1.273], [-1.591, 4.593, 3.182], [0.0, 3.674, 3.819], [0.0, 3.674, 0.636], [-1.591, 4.593, 6.365], [-1.591, 4.593, 8.274], [0.0, 3.674, 8.91], [0.0, 3.674, 5.728], [3.182, 1.837, 1.273], [3.182, 1.837, 3.182], [4.773, 0.919, 3.819], [4.773, 0.919, 0.636], [3.182, 1.837, 6.365], [3.182, 1.837, 8.274], [4.773, 0.919, 8.91], [4.773, 0.919, 5.728], [1.591, 4.593, 1.273], [1.591, 4.593, 3.182], [3.182, 3.674, 3.819], [3.182, 3.674, 0.636], [1.591, 4.593, 6.365], [1.591, 4.593, 8.274], [3.182, 3.674, 8.91], [3.182, 3.674, 5.728]]}, "structure_after_relaxing": {"cell_A": [[6.364, 0.0, 0.0], [-3.182, 5.511, 0.0], [0.0, 0.0, 10.21]], "symbols": ["Al", "N", "In", "N", "Al", "N", "Ga", "N", "Al", "N", "Ga", "N", "Ga", "N", "Al", "N", "Ga", "N", "Al", "N", "Ga", "N", "Al", "N", "Al", "N", "Ga", "N", "Ga", "N", "Al", "N"], "positions_A": [[-0.023, 1.848, 1.22], [-0.13, 1.869, 3.097], [1.58, 0.914, 3.825], [1.554, 0.903, 0.69], [-0.019, 1.844, 6.423], [-0.053, 1.868, 8.32], [1.579, 0.926, 8.931], [1.558, 0.937, 5.953], [-1.589, 4.57, 1.203], [-1.587, 4.48, 3.077], [-0.006, 3.664, 3.786], [0.012, 3.675, 0.63], [-1.585, 4.57, 6.432], [-1.591, 4.544, 8.385], [0.006, 3.673, 8.942], [0.002, 3.63, 5.766], [3.205, 1.845, 1.223], [3.309, 1.866, 3.162], [4.783, 0.926, 3.792], [4.811, 0.889, 0.608], [3.21, 1.843, 6.42], [3.224, 1.863, 8.379], [4.777, 0.914, 8.935], [4.817, 0.94, 5.717], [1.588, 4.597, 1.236], [1.588, 4.636, 3.155], [3.188, 3.676, 3.784], [3.169, 3.719, 0.622], [1.591, 4.599, 6.38], [1.588, 4.595, 8.354], [3.172, 3.682, 8.944], [3.186, 3.676, 5.751]]}}, "second_layer": {"material": "GaN", "cell": "four atoms", "unstrained_a_by_Vegards_law_A": 3.182, "mean_strain_in_plane_percent": 0.0, "strain_along_growth_axis_percent": -0.0, "mean_tensile_stress_in_plane_GPa": 0.0, "mean_bond_lengths_A": {"Ga–N": 1.947}, "band_gap_eV": {"HSE06": 3.224, "HSE06 with spin–orbit coupling": 3.223}, "HSE06_valleys_above_conduction_edge_eV": {"Γ": [-0.0], "U": [2.18, 2.18, 2.18], "K": [3.11], "M": [3.15, 3.15, 3.15]}, "r2SCAN_splitting_of_top_two_valence_bands_eV": 0.004, "structure_before_relaxing": {"cell_A": [[3.182, 0.0, 0.0], [-1.591, 2.756, 0.0], [0.0, 0.0, 5.181]], "symbols": ["Ga", "N", "Ga", "N"], "positions_A": [[0.0, 1.837, 1.295], [0.0, 1.837, 3.238], [1.591, 0.919, 3.886], [1.591, 0.919, 0.648]]}, "structure_after_relaxing": {"cell_A": [[3.182, 0.0, 0.0], [-1.591, 2.756, 0.0], [0.0, 0.0, 5.181]], "symbols": ["Ga", "N", "Ga", "N"], "positions_A": [[0.0, 1.837, 1.291], [0.0, 1.837, 3.243], [1.591, 0.919, 3.881], [1.591, 0.919, 0.652]]}}, "superlattice_before_relaxing": {"cell_A": [[6.364, 0.0, 0.0], [-3.182, 5.511, 0.0], [0.0, 0.0, 30.857]], "symbols": ["Al", "N", "In", "N", "Al", "N", "Ga", "N", "Al", "N", "Ga", "N", "Ga", "N", "Al", "N", "Ga", "N", "Al", "N", "Ga", "N", "Al", "N", "Al", "N", "Ga", "N", "Ga", "N", "Al", "N", "Al", "N", "In", "N", "Al", "N", "Ga", "N", "Ga", "N", "Al", "N", "Al", "N", "Ga", "N", "Ga", "N", "Ga", "N", "Ga", "N", "Ga", "N", "Ga", "N", "Ga", "N", "Ga", "N", "Ga", "N", "Ga", "N", "Ga", "N", "Ga", "N", "Ga", "N", "Ga", "N", "Ga", "N", "Ga", "N", "Ga", "N", "Ga", "N", "Ga", "N", "Ga", "N", "Ga", "N", "Ga", "N", "Ga", "N", "Ga", "N", "Ga", "N"], "positions_A": [[-0.023, 1.848, 1.22], [-0.13, 1.869, 3.097], [1.58, 0.914, 3.825], [1.554, 0.903, 0.69], [-0.019, 1.844, 6.423], [-0.053, 1.868, 8.32], [1.579, 0.926, 8.931], [1.558, 0.937, 5.953], [-1.589, 4.57, 1.203], [-1.587, 4.48, 3.077], [-0.006, 3.664, 3.786], [0.012, 3.675, 0.63], [-1.585, 4.57, 6.432], [-1.591, 4.544, 8.385], [0.006, 3.673, 8.942], [0.002, 3.63, 5.766], [3.205, 1.845, 1.223], [3.309, 1.866, 3.162], [4.783, 0.926, 3.792], [4.811, 0.889, 0.608], [3.21, 1.843, 6.42], [3.224, 1.863, 8.379], [4.777, 0.914, 8.935], [4.817, 0.94, 5.717], [1.588, 4.597, 1.236], [1.588, 4.636, 3.155], [3.188, 3.676, 3.784], [3.169, 3.719, 0.622], [1.591, 4.599, 6.38], [1.588, 4.595, 8.354], [3.172, 3.682, 8.944], [3.186, 3.676, 5.751], [-0.023, 1.848, 11.429], [-0.13, 1.869, 13.306], [1.58, 0.914, 14.035], [1.554, 0.903, 10.9], [-1.589, 4.57, 11.412], [-1.587, 4.48, 13.286], [-0.006, 3.664, 13.996], [0.012, 3.675, 10.839], [3.205, 1.845, 11.432], [3.309, 1.866, 13.372], [4.783, 0.926, 14.002], [4.811, 0.889, 10.818], [1.588, 4.597, 11.445], [1.588, 4.636, 13.365], [3.188, 3.676, 13.994], [3.169, 3.719, 10.832], [0.0, 1.837, 16.605], [-0.0, 1.837, 18.557], [1.591, 0.919, 19.195], [1.591, 0.919, 15.966], [0.0, 1.837, 21.786], [-0.0, 1.837, 23.738], [1.591, 0.919, 24.376], [1.591, 0.919, 21.147], [0.0, 1.837, 26.967], [-0.0, 1.837, 28.919], [1.591, 0.919, 29.557], [1.591, 0.919, 26.328], [-1.591, 4.593, 16.605], [-1.591, 4.593, 18.557], [-0.0, 3.674, 19.195], [0.0, 3.674, 15.966], [-1.591, 4.593, 21.786], [-1.591, 4.593, 23.738], [-0.0, 3.674, 24.376], [0.0, 3.674, 21.147], [-1.591, 4.593, 26.967], [-1.591, 4.593, 28.919], [-0.0, 3.674, 29.557], [0.0, 3.674, 26.328], [3.182, 1.837, 16.605], [3.182, 1.837, 18.557], [4.773, 0.919, 19.195], [4.773, 0.919, 15.966], [3.182, 1.837, 21.786], [3.182, 1.837, 23.738], [4.773, 0.919, 24.376], [4.773, 0.919, 21.147], [3.182, 1.837, 26.967], [3.182, 1.837, 28.919], [4.773, 0.919, 29.557], [4.773, 0.919, 26.328], [1.591, 4.593, 16.605], [1.591, 4.593, 18.557], [3.182, 3.674, 19.195], [3.182, 3.674, 15.966], [1.591, 4.593, 21.786], [1.591, 4.593, 23.738], [3.182, 3.674, 24.376], [3.182, 3.674, 21.147], [1.591, 4.593, 26.967], [1.591, 4.593, 28.919], [3.182, 3.674, 29.557], [3.182, 3.674, 26.328]]}, "superlattice_after_relaxing": {"cell_A": [[6.364, 0.0, 0.0], [-3.182, 5.511, 0.0], [0.0, 0.0, 30.857]], "symbols": ["Al", "N", "In", "N", "Al", "N", "Ga", "N", "Al", "N", "Ga", "N", "Ga", "N", "Al", "N", "Ga", "N", "Al", "N", "Ga", "N", "Al", "N", "Al", "N", "Ga", "N", "Ga", "N", "Al", "N", "Al", "N", "In", "N", "Al", "N", "Ga", "N", "Ga", "N", "Al", "N", "Al", "N", "Ga", "N", "Ga", "N", "Ga", "N", "Ga", "N", "Ga", "N", "Ga", "N", "Ga", "N", "Ga", "N", "Ga", "N", "Ga", "N", "Ga", "N", "Ga", "N", "Ga", "N", "Ga", "N", "Ga", "N", "Ga", "N", "Ga", "N", "Ga", "N", "Ga", "N", "Ga", "N", "Ga", "N", "Ga", "N", "Ga", "N", "Ga", "N", "Ga", "N"], "positions_A": [[-0.019, 1.845, 1.22], [-0.126, 1.867, 3.094], [1.579, 0.916, 3.835], [1.556, 0.9, 0.671], [-0.02, 1.844, 6.422], [-0.053, 1.867, 8.314], [1.578, 0.925, 8.927], [1.558, 0.937, 5.954], [-1.588, 4.573, 1.213], [-1.587, 4.485, 3.081], [-0.005, 3.663, 3.786], [0.009, 3.676, 0.655], [-1.585, 4.569, 6.431], [-1.592, 4.544, 8.378], [0.005, 3.673, 8.937], [0.003, 3.63, 5.762], [3.201, 1.842, 1.227], [3.306, 1.866, 3.162], [4.783, 0.929, 3.79], [4.808, 0.89, 0.628], [3.211, 1.843, 6.419], [3.223, 1.862, 8.373], [4.777, 0.914, 8.93], [4.817, 0.94, 5.712], [1.589, 4.597, 1.241], [1.588, 4.638, 3.155], [3.188, 3.677, 3.787], [3.173, 3.716, 0.642], [1.59, 4.601, 6.378], [1.586, 4.595, 8.346], [3.171, 3.681, 8.938], [3.185, 3.677, 5.749], [-0.026, 1.849, 11.421], [-0.131, 1.872, 13.295], [1.579, 0.914, 14.013], [1.551, 0.903, 10.888], [-1.593, 4.569, 11.402], [-1.591, 4.48, 13.269], [-0.007, 3.67, 13.978], [0.01, 3.675, 10.829], [3.202, 1.847, 11.422], [3.306, 1.871, 13.352], [4.778, 0.928, 13.98], [4.808, 0.889, 10.808], [1.588, 4.597, 11.434], [1.588, 4.637, 13.346], [3.186, 3.678, 13.987], [3.166, 3.718, 10.818], [-0.023, 1.843, 16.631], [-0.011, 1.842, 18.58], [1.593, 0.92, 19.185], [1.591, 0.917, 16.127], [0.004, 1.835, 21.788], [0.002, 1.836, 23.741], [1.592, 0.918, 24.375], [1.592, 0.919, 21.145], [0.002, 1.838, 26.959], [0.003, 1.838, 28.912], [1.588, 0.918, 29.56], [1.592, 0.918, 26.328], [-1.589, 4.571, 16.641], [-1.589, 4.581, 18.587], [0.006, 3.676, 19.212], [-0.0, 3.672, 15.95], [-1.591, 4.595, 21.786], [-1.591, 4.594, 23.739], [-0.001, 3.674, 24.372], [0.004, 3.675, 21.162], [-1.59, 4.593, 26.963], [-1.589, 4.593, 28.918], [0.006, 3.675, 29.551], [-0.002, 3.673, 26.323], [3.208, 1.842, 16.622], [3.196, 1.841, 18.574], [4.774, 0.914, 19.215], [4.778, 0.919, 15.898], [3.18, 1.836, 21.788], [3.182, 1.837, 23.741], [4.773, 0.92, 24.374], [4.774, 0.916, 21.164], [3.181, 1.836, 26.965], [3.179, 1.836, 28.923], [4.776, 0.912, 29.537], [4.773, 0.921, 26.328], [1.591, 4.6, 16.586], [1.592, 4.596, 18.55], [3.178, 3.675, 19.209], [3.185, 3.676, 15.956], [1.592, 4.592, 21.798], [1.592, 4.593, 23.748], [3.185, 3.673, 24.374], [3.18, 3.675, 21.16], [1.59, 4.591, 26.95], [1.589, 4.59, 28.899], [3.176, 3.679, 29.546], [3.185, 3.672, 26.327]]}, "run_times": ["r²SCAN+rVV10 relaxation of a strained layer in VASP, 2 runs (4 to 32 atoms): 84 to 1,535 s each on 16 vCPUs (AMD EPYC, Intel Xeon).", "r²SCAN and HSE06 levels of a strained layer in VASP, 2 runs (4 to 32 atoms): 319 to 2,217 s each on 16 vCPUs (AMD EPYC).", "r²SCAN levels of a strained layer, without and with spin–orbit coupling, in VASP, 2 runs (4 to 32 atoms): 88 to 650 s each on 16 vCPUs (AMD EPYC, Intel Xeon).", "r²SCAN relaxation of the superlattice in VASP, 2 runs (96 atoms): 1,860 to 2,669 s each on 60 vCPUs (AMD EPYC, Intel Xeon)."]}